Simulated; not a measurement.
{"formula": "La2Ni2O5", "space_group": "C2/c", "property": "pair of antisites", "of": {"defect": "La and Ni on each other's sites", "charge": 0}, "method": {"name": "r²SCAN+U (U = 2.4 eV on Ni) supercell, relaxed in a fixed cell", "program": "dft", "known_error": "It wasn't checked against measurement; in seven tests a larger cell changed it by up to 0.34 eV, and may change it by more where the two atoms aren't neighbours or leave their sites."}, "notes": ["Only the neutral defect was calculated, though in a crystal with a gap a charged one may cost less.", "An element's sites are numbered in the order in which the structure lists them.", "The remaining notes are on the crystal's structure and ground state.", "In our tests on oxides of divalent Mn or Ni, the gap in r²SCAN with a U was mostly too narrow, by up to 1.8 eV.", "r²SCAN+U can choose the wrong magnetic order, or give one to a crystal that really has none."], "caution": "The crystal's structure or ground state is in some doubt; see the notes after the results.", "structure": {"cell": {"a": 7.837, "b": 7.805, "c": 7.513, "beta": 94.45}, "sites": [["La", "8f", 0.2483, 0.238, 0.2493], ["Ni", "4a", 0, 0, 0], ["Ni", "4b", 0, 0.5, 0], ["O", "4e", 0, 0.5561, 0.25], ["O", "8f", 0.0316, 0.2329, 0.4563], ["O", "8f", 0.2317, 0.0364, 0.9752]], "relaxed_in": "r²SCAN+U (U = 2.4 eV on Ni)", "starting_structure": "a calculated one from the Materials Project"}, "values": {"energy_to_exchange_two_nearby_atoms_eV": null}, "ground_state": {"method": "r²SCAN+U", "program": "dft", "energy_above_hull_meV_per_atom": 92, "magnetic_order": "antiferromagnetic"}, "notes_on_the_results": {"notes": ["Its energy isn't settled. Of the 17 atoms over 5.0 Å away, it moves 1 by more than the 0.5 Å that is allowed. The largest such move is O's 0.60 Å, so the supercell may be too small for it, or the crystal unstable. In a supercell of 72 atoms that repeats every 10.4 Å, the calculation gave 3.51 eV for the exchange of La–Ni2 (3.30 Å). The cell's net moment changed by 4.00 μB. A lone swap's energy in this crystal may be very different, so nothing here counts as a value. A learned potential (PET-OMat) gave DFT its first guess.", "The remaining notes are on the crystal's structure and ground state.", "Another structure of this formula, one from the Materials Project in space group Ima2, lies 15 meV per atom below the crystal."]}, "run_times": {"this_property": ["The learned potential PET-OMat, relaxations of a supercell with an antisite pair (72 atoms, 8 defect positions): 98 s on 16 vCPUs (AMD EPYC).", "r²SCAN+U relaxation in a fixed cell, 13 runs (72 atoms, 8 k-points, spin-polarised): from 2.0 min (4 steps) to 8.1 min (13 steps) on 16 vCPUs (AMD EPYC), summing to 45 min.", "r²SCAN+U single point, 12 runs (spin-polarised): from 16 s (18 atoms, 64 k-points) to 3.0 min (72 atoms, 16 k-points) on 16 vCPUs (AMD EPYC), summing to 21 min.", "r²SCAN+U single point (18 atoms, 32 k-points, spin-polarised): 25 s on 4 vCPUs (AMD EPYC).", "Together these used 18 vCPU-hours.", "Its runs, timed or not, include those on the perfect crystal."]}}